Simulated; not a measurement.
{"formula": "CsNpTiTe5", "space_group": "Pmma", "property": "altermagnetism and spin splitting", "method": {"name": "r²SCAN+rVV10", "program": "dft", "known_error": "Its classing of a given order agreed with a second analysis for all 137 antiferromagnets in our tests, so it is as sure as the calculated order and structure."}, "notes": ["In the calculated order, spins are opposed in half of the Np–Np pairs at 4.70 Å and in all at 6.14 Å. The real crystal's pattern can be another.", "The values leave out spin–orbit coupling.", "The remaining notes are on the crystal's structure and ground state.", "A partly filled 5f shell has several states in r²SCAN, and a calculation can end in one that is up to 0.1 eV per atom above the lowest, with another gap and another ranking of the magnetic orders. In our tests, r²SCAN's volumes for metals with moments on uranium, plutonium or americium ran from 6% too small to 15% too large.", "The moments on neptunium are the spins alone, without the orbital moment, which opposes the spin and is usually as large or larger. The real moments on neptunium, and their order, may be quite different, and in many such metals they vanish.", "DFT can miss strong correlation in the 5f bands of neptunium, so the real states at the Fermi level may be quite different.", "r²SCAN+rVV10 can give a metal moments that are too large, or that the real one lacks, and can choose the wrong order."], "caution": "The crystal's structure or ground state is in some doubt; see the notes after the results.", "values": {"is_altermagnet": false, "largest_spin_moment_within_a_sphere_μB": 3.68}, "structure": {"cell": {"a": 6.136, "b": 8.308, "c": 10.685}, "sites": [["Cs", "2e", 0.25, 0, 0.2135], ["Np", "2f", 0.25, 0.5, 0.6666], ["Ti", "2b", 0, 0.5, 0], ["Te", "2f", 0.25, 0.5, 0.2166], ["Te", "4h", 0, 0.2429, 0.5], ["Te", "4k", 0.25, 0.2583, 0.8936]], "relaxed_in": "r²SCAN+rVV10", "starting_structure": "a guess, made by putting other elements into another crystal's structure, and relaxing or resizing it with learned potentials"}, "ground_state": {"method": "r²SCAN+rVV10", "program": "dft", "energy_above_hull_meV_per_atom": 0, "magnetic_order": "antiferromagnetic", "kind_of_order_is_decided_in_this_method": false}, "notes_on_the_results": {"notes": ["It isn't an altermagnet, since a translation takes one spin's atoms to the other's, which makes the two spins' bands the same at every k-point. None of the orders that were searched is one.", "The remaining notes are on the crystal's structure and ground state.", "The magnetic order is undecided, since the lowest states are too close to rank with confidence."]}}